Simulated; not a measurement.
{"formula": "Na2Cd(SO4)2·4H2O", "space_group": "P2_1/c", "property": "spin–orbit splittings at the band edges", "method": {"name": "r²SCAN with spin–orbit coupling", "program": "dft", "known_error": "In our tests on 11 semiconductors with no atom heavier than tellurium, r²SCAN's split-off energies were typically 5% under the measured ones (in Carrier and Wei, arXiv:cond-mat/0403409), while its gaps are usually too narrow, and its spin splittings have had only one test against measurement (Sakano et al., arXiv:1205.3005)."}, "notes": ["The bands, and so the gap, were made self-consistent with spin–orbit coupling, with no atom moved.", "The crystal has an inversion, which with time reversal keeps every level twofold, so no band's spins are split.", "Coordinates of k are in the reciprocal axes of the conventional cell.", "The remaining notes are on the crystal's structure and ground state.", "The gap in r²SCAN is typically 20 to 30% too narrow, by our tests."], "structure": {"cell": {"a": 5.519, "b": 8.395, "c": 11.275, "beta": 98.44}, "sites": [["Na", "4e", 0.1207, 0.0754, 0.3667], ["Cd", "2a", 0, 0, 0], ["H", "4e", 0.22, 0.6488, 0.332], ["H", "4e", 0.2412, 0.0367, 0.806], ["H", "4e", 0.2515, 0.7133, 0.0148], ["H", "4e", 0.3421, 0.7105, 0.6381], ["S", "4e", 0.3834, 0.2091, 0.6374], ["O", "4e", 0.127, 0.549, 0.3204], ["O", "4e", 0.193, 0.7301, 0.5811], ["O", "4e", 0.2109, 0.092, 0.5766], ["O", "4e", 0.3442, 0.1319, 0.0808], ["O", "4e", 0.3558, 0.2193, 0.7672], ["O", "4e", 0.3578, 0.6623, 0.8699]], "relaxed_in": "r²SCAN", "starting_structure": "a measured one from the Crystallography Open Database"}, "values": {"r²SCAN_gap_without_the_coupling_eV": 5.1, "r²SCAN_gap_with_the_coupling_eV": 5.1, "valence_top_at": "near k = (0.5, 0.42, 0)", "conduction_bottom_at": "Γ", "valence_spin_splitting_meV": 0, "valence_spin_splitting_coefficient_α_eV_Å": 0, "conduction_spin_splitting_meV": 0, "conduction_spin_splitting_coefficient_α_eV_Å": 0}, "ground_state": {"method": "r²SCAN", "program": "dft", "energy_above_hull_meV_per_atom": 1, "magnetic_order": "none"}, "notes_on_the_results": {"notes": ["Without the coupling, neither edge is a threefold level that lies clear of the other bands, so no split-off energy is given."]}, "run_times": {"this_property": ["r²SCAN+SOC single point with band energies (50 atoms, 16 k-points, with a search for the band edges over many further k-points): 37 s on 16 vCPUs (AMD EPYC)."]}}